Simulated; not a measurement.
{"formula": "ZrO2", "space_group": "Fm-3m", "property": "relaxed structure and ground state", "method": {"name": "revPBE", "program": "dft", "in_general": "The crystal is relaxed with density functional theory in a plane-wave PAW code, using revPBE, a GGA functional, with spin. DFT starts from a learned potential's guess (PET-MAD or PET-OMat) where that lies near the starting structure, and from the starting structure too where the guess goes far. A few collinear magnetic orders are tried wherever a moment survives, and the relaxation keeps the starting symmetry unless such an order lowers it. All this is at 0 K, for perfectly ordered crystals, without zero-point energy, spin–orbit coupling, a Hubbard U or long-range dispersion forces.", "caveats": ["Pure ZrO₂ is cubic only when very hot. Cubic crystals measured at room temperature usually hold Y or Ca, with O vacancies. This is the pure oxide."]}, "values": {"volume_Å3_per_atom": 11.32, "density_g_per_cm3": 6.03, "formation_energy_eV_per_atom": -3.16, "band_gap_eV": 3.31, "least_direct_gap_eV": 3.75, "magnetic_order": "none"}, "structure": {"cell": {"a": 5.14}, "sites": [["Zr", "4a", 0, 0, 0], ["O", "8c", 0.25, 0.25, 0.25]], "relaxed_in": "revPBE", "starting_structure": "a measured one from the Crystallography Open Database", "before_relaxation": {"space_group": "Fm-3m", "cell": {"a": 5.09}, "sites": [["Zr", "4a", 0, 0, 0], ["O", "8c", 0.25, 0.25, 0.25]]}}, "measured": ["Measured at an unlisted temperature: a = 5.090 Å (Katz, Journal of the American Ceramic Society 54, 531, 1971; COD 1521753). The relaxed volume is 3.0% larger."], "notes_on_the_results": {"notes": ["Relaxed ZrO₂: space group Fm-3m, 3 atoms in the primitive cell, 11.32 Å³ per atom, 6.03 g/cm³", "Neighbours: Zr has 8 O at 2.23 Å [ZrO₈ cube]. O has 4 Zr at 2.23 Å. The shortest Zr–Zr distance is 3.63 Å.", "Formation energy: −3.160 eV per atom, from hcp Zr (space group P6_3/mmc) and O₂ molecules.", "Magnetism: no moments survive from a start with parallel spins.", "Band gap (revPBE): 3.31 eV, indirect, from X to Γ. The least direct gap is 3.75 eV, at X."]}, "run_times": {"this_calculation": ["revPBE single point, 2 runs (3 atoms): 1 s (7×7×7 k-mesh, spin-polarised) and 1 s (10×10×10 k-mesh) on 4 vCPUs (Intel Xeon).", "revPBE relaxation (3 atoms, 7×7×7 k-mesh, 5 steps): 4 s on 4 vCPUs (Intel Xeon).", "revPBE single point with band energies, 2 runs (3 atoms, 7×7×7 k-mesh): 1 s (bands at 72 k-points) and 1 s (bands at 5 k-points) on 4 vCPUs (Intel Xeon).", "Together these used 32 vCPU-seconds."]}}